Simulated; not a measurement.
{"formula": "Ba", "space_group": "Im-3m", "property": "surface energy and work function", "of": {"face": "(1 1 0)", "termination": "Ba, with Ba at 3.58 Å beneath it as cut"}, "method": {"name": "r²SCAN on a slab", "program": "dft", "known_error": "In our r²SCAN tests, work functions were 0.2 eV too low on average and up to 0.7 (37 faces of 16 crystals), and five elements' mean surface energies within 21% of measurement; compounds' are untested."}, "notes": ["The surface stress is rough: in our test on one face of a metal, it went from 0.8 to 1.9 N/m with the mesh and the thickness.", "The cut breaks 22.0 Ba–Ba (4.39 to 5.07 Å) bonds per nm², for the two new faces together.", "The slab is bare and stoichiometric. A learned potential (PET-OMat) chose its cut and starting positions, from which r²SCAN relaxed it. A reconstruction may have been missed, and no other thickness was tried."], "caution": "Some of these results are doubtful; see the notes after them.", "structure": {"cell": {"a": 5.067}, "sites": [["Ba", "2a", 0, 0, 0]], "relaxed_in": "r²SCAN", "starting_structure": "a measured one from the Crystallography Open Database", "slab": {"atoms": 4, "thickness_A": 14.3, "surface_cell": {"a": 4.39, "b": 4.39, "gamma": 109.5}}}, "values": {"surface_energy_J_per_m2": 0.34, "work_function_eV": 2.38, "tensile_surface_stress_averaged_over_directions_N_per_m": 0.0, "outer_atoms_move_out_from_slab_middle_A": {"Ba": -0.09}}, "measured": ["The measured work function is 2.52 eV, at room temperature, by Fowler's photoelectric method, on a distilled film (Jamison and Cashman, Physical Review, 1936).", "A measured value depends on the face, and on how clean and flat the surface was.", "Measured on Ba (Im-3m): work function 2.52 eV (approximate, photoelectric threshold).", "Measured on Ba (Im-3m): work function 2.49 eV (polycrystal, averaged literature data).", "Measured on Ba (bcc, Im-3m): work function 2.5 eV (photoelectric)."], "ground_state": {"method": "r²SCAN", "program": "dft", "energy_above_hull_meV_per_atom": 0, "magnetic_order": "none"}, "notes_on_the_results": {"notes": ["The atoms of so soft a crystal can stay where the learned potential left them, with forces under the limit, so the outer atoms' moves are unsure."]}, "run_times": {"this_property": ["The learned potential PET-OMat, first guess at the structure, which DFT may not use (1 atom): 9 s on 4 vCPUs (AMD EPYC).", "The learned potential PET-OMat, screening and relaxations of candidate slabs, 3 runs (at most 112 atoms): from 16 s (1 face) to 26 s (7 faces) on 16 vCPUs (AMD EPYC), summing to 59 s.", "r²SCAN relaxation in a fixed cell, 2 runs (cell with vacuum): 12 s (4 atoms, 81 k-points, 3 steps) and 21 s (6 atoms, 64 k-points, 4 steps) on 4 vCPUs (AMD EPYC).", "r²SCAN relaxation in a fixed cell, 3 runs (cell with vacuum): from 15 s (8 atoms, 54 k-points, 5 steps) to 23 s (16 atoms, 27 k-points, 4 steps) on 16 vCPUs (AMD EPYC), summing to 59 s.", "r²SCAN single point, 7 runs: from 11 s (1 atom, 3,211 k-points) to 42 s (2 atoms, 1,716 k-points) on 4 vCPUs (AMD EPYC), summing to 2.5 min.", "r²SCAN single point, 3 runs (cell with vacuum): from 13 s (8 atoms, 104 k-points) to 26 s (16 atoms, 52 k-points) on 16 vCPUs (AMD EPYC), summing to 54 s.", "Together these used 58 vCPU-minutes.", "These runs were for 5 cuts of its faces together."]}}